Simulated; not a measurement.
{"formula": "KNbS2", "space_group": "P6_3/mmc", "property": "effective masses", "method": {"name": "r²SCAN without spin–orbit coupling or phonons, as the bare bands' conductivity masses, averaged over each edge's carriers at 300 K", "program": "The DFT code and BoltzTraP2 26.3.1", "known_error": "In our tests against HSE06 with spin–orbit coupling, r²SCAN's mean masses were 8% off for the electrons of 12 semiconductors and 13% off for the holes of nine, which were mostly too light."}, "notes": ["A carrier's mass is the harmonic mean over directions.", "The distance to the next band is the least at one k-point, among the states within 0.1 eV of the edge.", "Coordinates of k are in the reciprocal axes of the conventional cell."], "caution": "Some of these results are doubtful; see the notes after them.", "values": {"electron_mass_mₑ": 0.86, "electron_masses_by_direction_mₑ": {"in the ab plane": 1.0, "along c": 0.68}, "electron_density_of_states_mass_mₑ": 4.1, "effective_density_of_conduction_states_at_300_K_per_cm3": 2.1e+20, "conduction_bottom_at": "near k = (0.14, 0.12, 0)", "distance_to_the_next_conduction_band_eV": 0.0, "hole_mass_mₑ": 0.56, "hole_masses_by_direction_mₑ": {"in the ab plane": 0.67, "along c": 0.42}, "hole_density_of_states_mass_mₑ": 0.55, "effective_density_of_valence_states_at_300_K_per_cm3": 1e+19, "valence_top_at": "Γ", "distance_to_the_next_valence_band_eV": 0.52}, "structure": {"cell": {"a": 3.463, "c": 15.542}, "sites": [["K", "2a", 0, 0, 0], ["Nb", "2b", 0, 0, 0.25], ["S", "4f", "1/3", "2/3", 0.1512]], "relaxed_in": "r²SCAN", "starting_structure": "a calculated one from the Materials Project"}, "ground_state": {"method": "r²SCAN", "program": "dft", "energy_above_hull_meV_per_atom": 0, "magnetic_order": "none"}, "notes_on_the_results": {"notes": ["HSE06 puts the conduction bottom at K, so the electrons' masses may differ from these.", "The remaining notes are on the crystal's structure and ground state.", "At its size, the gap in r²SCAN is typically 20 to 40% too narrow, by our tests, and can be under half the real one."]}, "run_times": {"this_property": ["r²SCAN single point with band energies, 3 runs (8 atoms, 98 k-points): from 4 s (bands at 1 k-point) to 11 s (bands at 154 k-points) on 4 vCPUs (AMD EPYC), summing to 22 s.", "r²SCAN single point with band energies, 4 runs (8 atoms, 98 k-points): from 6 s (bands at 251 k-points) to 7 s (bands at 320 k-points) on 16 vCPUs, summing to 27 s.", "BoltzTraP2, band interpolation and Boltzmann transport (8 atoms, 4 bands, 651 irreducible k-points): 43 s on 4 vCPUs (AMD EPYC).", "Together these used 12 vCPU-minutes."]}}